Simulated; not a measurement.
{"formula": "Ag5SbS4", "space_group": "Cmc2_1", "property": "relaxed structure and ground state", "method": {"name": "AM05", "program": "VASP 6.6.1", "in_general": "The crystal is relaxed with density functional theory in VASP, a plane-wave PAW code, using AM05, a GGA functional, with spin. DFT starts from a learned potential's guess (PET-MAD or PET-OMat) where that lies near the starting structure, and from the starting structure too where the guess goes far. A few collinear magnetic orders are tried wherever a moment survives, and the relaxation keeps the starting symmetry unless such an order lowers it. All this is at 0 K, for perfectly ordered crystals, without zero-point energy, spin–orbit coupling, a Hubbard U or long-range dispersion forces. VASP gives the energies, forces and stresses, and our own optimiser moves the atoms and the cell, with the stress corrected for the finite cutoff."}, "values": {"volume_Å3_per_atom": 20.46, "density_g_per_cm3": 6.41, "band_gap_eV": 0.49, "least_direct_gap_eV": 0.49, "magnetic_order": "none"}, "structure": {"cell": {"a": 7.661, "b": 12.184, "c": 8.766}, "sites": [["Ag", "4a", 0, 0.1413, 0], ["Ag", "8b", 0.1949, 0.0582, 0.3576], ["Ag", "8b", 0.1848, 0.3794, 0.1664], ["Sb", "4a", 0, 0.3209, 0.5701], ["S", "4a", 0, 0.0227, 0.6595], ["S", "4a", 0, 0.4851, 0.9792], ["S", "8b", 0.2352, 0.265, 0.3965]], "relaxed_in": "AM05", "starting_structure": "a measured one from the Crystallography Open Database", "before_relaxation": {"space_group": "Cmc2_1", "cell": {"a": 7.833, "b": 12.458, "c": 8.527}, "sites": [["Ag", "4a", 0, 0.1451, 0], ["Ag", "8b", 0.1861, 0.0648, 0.3393], ["Ag", "8b", 0.1856, 0.3769, 0.1554], ["Sb", "4a", 0, 0.3309, 0.5687], ["S", "4a", 0, 0.0276, 0.6461], ["S", "4a", 0, 0.4858, 0.964], ["S", "8b", 0.2294, 0.267, 0.4008]]}}, "measured": ["Measured at an unlisted temperature: a = 7.833 Å, b = 12.458 Å and c = 8.527 Å (Leitl et al., Mineralogical Magazine, 2009; COD 9013429). The relaxed volume is 1.7% smaller. In the measured cell, the relaxed fractional coordinates put every atom within 0.14 Å of its measured place."], "notes_on_the_results": {"notes": ["Relaxed Ag₅SbS₄: space group Cmc2_1, 20 atoms in the primitive cell, 20.46 Å³ per atom, 6.41 g/cm³", "Neighbours: Ag1 has 4 S (1 at 2.44, 2 at 2.50 and 1 at 3.32 Å) and 2 Ag at 3.11 Å [AgS₄, with angles of 83, 99, 109 and 126°]. Ag2 has 4 S (3 at 2.49 to 2.62 and 1 at 3.07 Å) and 4 Ag at 2.90 to 3.11 Å [1 more S at 3.63 Å]. Ag3 has 4 S at 2.48 to 3.01 Å and 3 Ag (1 at 2.83, 1 at 2.90 and 1 at 2.96 Å) [AgS₄, with angles of 84 to 155°; 1 more S at 3.50 Å]. Sb has 3 S (2 at 2.46 and 1 at 2.49 Å) [SbS₃ trigonal pyramid]. S1 has 8 Ag (5 at 2.44 to 2.69 and 3 at 3.07 to 3.32 Å). S2 has 1 Sb at 2.49 Å and 4 Ag (2 at 2.52 and 2 at 2.62 Å). S3 has 1 Sb at 2.46 Å and 4 Ag (3 at 2.48 to 2.56 and 1 at 3.01 Å). The shortest Ag–Sb distance is 3.54 Å.", "Elemental S couldn't be calculated in AM05, so there is no formation energy.", "Magnetism: no moments survive from a start with parallel spins.", "Band gap (AM05): 0.49 eV, direct, at Γ."]}, "run_times": {"this_calculation": ["VASP, AM05 single point, 3 runs (20 atoms): from 1.8 min (48 k-points) to 3.8 min (64 k-points) on 32 vCPUs, summing to 7.6 min.", "The learned potential PET-OMat, finite-difference Hessian to precondition DFT's relaxation (20 atoms): 11 s on 4 vCPUs (Intel Xeon).", "VASP, AM05 relaxation (20 atoms, 36 k-points, 8 steps): 15 min on 32 vCPUs (AMD EPYC).", "VASP, AM05 single point with band energies (20 atoms, 48 k-points, bands at 81 k-points): 6.5 min on 32 vCPUs (Intel Xeon).", "Together these used 15 vCPU-hours."]}}